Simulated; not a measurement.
{"formula": "Ba2Rh3IrO12", "space_group": "R3m", "property": "electric field gradients and quadrupole couplings", "method": {"name": "r²SCAN", "program": "dft", "known_error": "These runs use the DFT code's usual PAW data, as the ground state did."}, "notes": ["The gradients are for atoms at rest. Vzz is the tensor's principal value of largest size. A coupling is the size of eQVzz/h, for the isotope's tabulated quadrupole moment Q (Stone, IAEA, INDC(NDS)-0833, 2021). A site's number counts its element's sites in the structure's order.", "Spin–orbit coupling is left out, which can move the gradients at and beside Ir. In our tests it moved some heavy elements' by next to nothing, and Bi's in Bi₂Se₃ by over half.", "The gradients are those of the magnetic state, whose order, uneven filling of the orbitals or slight distortion can give a site a gradient or an asymmetry that the structure's symmetry forbids. Where it makes a site's atoms differ, the largest is given. An NQR line leaves out the hyperfine field of that order, which would split it.", "The gradient at Ir depends on how its open d shell is filled, which spin–orbit coupling, left out here, can change. In our tests on four salts of Fe with nearly degenerate d orbitals, the splittings were mostly 1.6 to 3 times too large.", "The remaining notes are on the crystal's structure and ground state.", "Without a U, r²SCAN can turn an insulating oxide or halide with moments into a metal.", "The magnetic orders were compared without spin–orbit coupling, which is strong on Rh and Ir, and can change which is lowest.", "r²SCAN can give a metal moments that are too large, or that the real one lacks, and can choose the wrong order."], "caution": "Some of these results are doubtful; see the notes after them.", "values": {"sites": {"Ba1": {"Vzz_1e21_V_per_m2": -0.57, "asymmetry": 0.05, "isotope": "137Ba", "quadrupole_coupling_size_MHz": 3.25, "highest_NQR_line_MHz": 1.63}, "Ba2": {"Vzz_1e21_V_per_m2": 8.84, "asymmetry": 0.0, "isotope": "137Ba", "quadrupole_coupling_size_MHz": 50.5, "highest_NQR_line_MHz": 25.2}, "Rh": {"Vzz_1e21_V_per_m2": -10.8, "asymmetry": 0.42}, "Ir": {"Vzz_1e21_V_per_m2": -33.4, "asymmetry": 0.01, "Vzz_axis": "along c", "isotope": "191Ir", "quadrupole_coupling_size_MHz": 660, "highest_NQR_line_MHz": 330}, "O1": {"Vzz_1e21_V_per_m2": 8.04, "asymmetry": 0.27, "isotope": "17O", "quadrupole_coupling_size_MHz": 4.97, "highest_NQR_line_MHz": 1.47}, "O2": {"Vzz_1e21_V_per_m2": 8.76, "asymmetry": 0.36, "isotope": "17O", "quadrupole_coupling_size_MHz": 5.42, "highest_NQR_line_MHz": 1.59}, "O3": {"Vzz_1e21_V_per_m2": 6.9, "asymmetry": 0.21, "isotope": "17O", "quadrupole_coupling_size_MHz": 4.27, "highest_NQR_line_MHz": 1.27}, "O4": {"Vzz_1e21_V_per_m2": 6.86, "asymmetry": 0.84, "isotope": "17O", "quadrupole_coupling_size_MHz": 4.25, "highest_NQR_line_MHz": 1.15}}}, "structure": {"cell": {"a": 7.055, "c": 17.383}, "sites": [["Ba", "3a", 0, 0, 0], ["Ba", "3a", 0, 0, 0.25], ["Rh", "9b", 0.1655, 0.8345, 0.4924], ["Ir", "3a", 0, 0, 0.6614], ["O", "9b", 0.1313, 0.8687, 0.6025], ["O", "9b", 0.1313, 0.8687, 0.86], ["O", "9b", 0.1932, 0.8068, 0.134], ["O", "9b", 0.2007, 0.7993, 0.3846]], "relaxed_in": "r²SCAN", "starting_structure": "a calculated one from the Alexandria database"}, "ground_state": {"method": "r²SCAN", "program": "dft", "energy_above_hull_meV_per_atom": 94, "magnetic_order": "ferrimagnetic", "kind_of_order_is_decided_in_this_method": false}, "notes_on_the_results": {"notes": ["By Löwdin's projections in the DFT code, Ir's d orbitals hold 6.60 electrons, and dxy + dx²−y² − (dxz + dyz)/2 − dz² is −0.46, with z along the axis of Vzz. These counts move charge from anions to cations, so they compare only between sites with like neighbours, and to about 0.03 electron. A positive imbalance makes Vzz more positive, but uneven p orbitals, which aren't counted, often outweigh it.", "The gradient at Ir is less sure than the known error says.", "At Ba1, Ba2, Rh, O1, O2, O3 and O4, a coarser mesh of k-points may change the gradient by up to a quarter, or by 0.04 × 10²¹ V/m² where it is small.", "Where the asymmetry is near 1, Vzz's sign and axis say little.", "The remaining notes are on the crystal's structure and ground state.", "The crystal's relaxation began in space group R-3m with 18 atoms in the primitive cell, and didn't keep that symmetry.", "The magnetic order is undecided, since the lowest states are too close to rank with confidence."]}, "run_times": {"this_property": ["r²SCAN single point with electric field gradients (36 atoms, 240 k-points, spin-polarised): 4.0 min on 16 vCPUs (Intel Xeon).", "r²SCAN single point with electric field gradients on a coarser k-mesh as a check (36 atoms, 108 k-points, spin-polarised): 2.4 min on 16 vCPUs (Intel Xeon).", "r²SCAN single point (36 atoms, 256 k-points, spin-polarised): 14 min on 16 vCPUs (Intel Xeon).", "Together these used 5.5 vCPU-hours."]}}